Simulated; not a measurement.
{"formula": "Li2BaZn2Si2", "space_group": "R-3m", "property": "electric field gradients and quadrupole couplings", "method": {"name": "r²SCAN", "program": "dft", "known_error": "In our tests on 74 crystals, 83 quadrupole couplings of various elements lay typically 10% from the measured ones, and within 25% four times in five, though small ones can be far off."}, "notes": ["The gradients are for atoms at rest. Vzz is the tensor's principal value of largest size. A coupling is the size of eQVzz/h, for the isotope's tabulated quadrupole moment Q (Stone, IAEA, INDC(NDS)-0833, 2021)."], "caution": "Some of these results are doubtful; see the notes after them.", "values": {"sites": {"Li": {"Vzz_1e21_V_per_m2": -0.02}, "Ba": {"Vzz_1e21_V_per_m2": -6.09, "asymmetry": 0.0, "isotope": "137Ba", "quadrupole_coupling_size_MHz": 34.7, "highest_NQR_line_MHz": 17.4}, "Zn": {"Vzz_1e21_V_per_m2": 10.1, "asymmetry": 0.0, "Vzz_axis": "along c", "isotope": "67Zn", "quadrupole_coupling_size_MHz": 29.7, "highest_NQR_line_MHz": 8.91}, "Si": {"Vzz_1e21_V_per_m2": -0.79, "asymmetry": 0.0}}}, "structure": {"cell": {"a": 4.266, "c": 26.729}, "sites": [["Li", "6c", 0, 0, 0.1407], ["Ba", "3a", 0, 0, 0], ["Zn", "6c", 0, 0, 0.4322], ["Si", "6c", 0, 0, 0.2427]], "relaxed_in": "r²SCAN", "starting_structure": "a guess, made by putting other elements into another crystal's structure, and relaxing or resizing it with learned potentials"}, "ground_state": {"method": "r²SCAN", "program": "dft", "energy_above_hull_meV_per_atom": 0, "magnetic_order": "none"}, "notes_on_the_results": {"notes": ["At Li, Ba and Si, a coarser mesh of k-points may change the gradient by up to a quarter, or by 0.04 × 10²¹ V/m² where it is small.", "At Li the asymmetry comes out as 0.00, and 7Li's coupling and highest NQR line as 0.02 and 0.01 MHz. Only Vzz is given as a value, and it shows only that the gradient is near zero, since in a metal so small a one may be mostly the k-mesh's noise."]}, "run_times": {"this_property": ["r²SCAN single point with electric field gradients (7 atoms, 3,267 k-points): 7 s on 16 vCPUs (AMD EPYC).", "r²SCAN single point with electric field gradients (7 atoms, 1,350 k-points): 15 s on 4 vCPUs (Intel Xeon).", "Together these used 2.9 vCPU-minutes."]}}